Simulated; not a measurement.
{"material": "amorphous SiO₂/largely crystalline HfO₂ with an oxide layer of 50% Nb and 50% Tb", "family": "dipole layers between amorphous silica and largely crystalline hafnia", "design": {"dopant": "Nb", "codopant": "Tb", "share": 50}, "added_cations_1e14_per_cm2": {"Nb": 3.63, "Tb": 3.63}, "method": "Learned potentials made this structure. NEP89 quenched the two films, and PET-MAD relaxed them, and then, with every mass set to 25 u, melted the middle of the stack at 5000 K, held it at 3200 K for 4.5 ps, cooled it to 1400 K in 9 ps and then to 100 K, and relaxed it. r²SCAN in our DFT code at 500 eV (PAW, Γ point, dipole correction) then relaxed it for up to 12 steps, towards 0.12 eV/Å. Atoms tagged 0 stayed where the potentials put them, and those tagged 2 moved as one body. The undoped stacks' and crystalline oxides' values were calculated beforehand in our DFT code, with the same PAW files. A threshold shift is the vacuum step of a blank, which is the same stack with a layer of HfO₂, less this stack's. The learned potential is poor for open 4f shells, so it melted Y in place of Tb, and only the DFT relaxation tells the two apart. There Tb is trivalent, with its 4f electrons held in the core, so their levels are left out of the gap.", "check_against_measurements": "This method missed its check: for six elements, differences between mean shifts were 0.32 V off, where 0.25 was allowed and predicting no change gives 0.44. That supports a large change's direction, and not its size. The other quantities are unchecked. No measured shift was compared for Nb. No measured shift was compared for Tb.", "limits": "There is no silicon channel, gate metal or fixed charge, and the layer was put at the interface by hand. The potentials have no explicit long-range electrostatics. PET-MAD's energies favour large dipoles more than r²SCAN's do, so it probably exaggerates differences between layers. The slab's free faces can set its gap. The melt's height is fixed by an assumed volume for each oxide, which the added thickness mostly repeats.", "note": "This is one small glass. Its step scatters from glass to glass by 0.6 to 1.2 V, depending on the layer, so only the mean of many is a prediction. A state's shares are as our DFT code divides it among the atoms, and another division would give other shares.", "caution": "Some of these results are doubtful; see the notes after them.", "zero_of_the_shifts": "The blank only adds HfO₂ to HfO₂, which should shift nothing, yet its vacuum step lies 0.26 ± 0.05 V from that of the stack with no layer, for an unknown cause. So the zero of these shifts is unsure by about that much, and those from the blank were mostly more negative than the measured ones. This layer's mean shift is negative from the blank and positive from the stack with no layer, so the calculation doesn't show which way it moves a threshold.", "threshold_shift_of_all_cells_V": {"mean": -0.138, "standard_error": 0.072, "cells": 128, "mean_from_the_stack_with_no_layer": 0.127}, "r2SCAN": {"vacuum_step_hafnia_less_silica_eV": -2.58, "slab_gap_eV": 2.931, "highest_filled_state_shares": {"O": 0.96, "Si": 0.03, "Hf": 0.0, "Tb": 0.01, "Nb": 0.0}, "lowest_empty_state_shares": {"O": 0.31, "Si": 0.0, "Hf": 0.05, "Tb": 0.0, "Nb": 0.63}, "threshold_shift_V": 1.021, "largest_force_left_eV_per_angstrom": 0.078, "dopants": {"Nb": {"effective_coordination_number": 4.23, "oxygen_bond_angstrom": 1.901, "share_of_its_oxygens_on_Si": 0.18, "share_of_its_oxygens_on_Hf": 0.65}, "Tb": {"effective_coordination_number": 4.7, "oxygen_bond_angstrom": 2.231, "share_of_its_oxygens_on_Si": 0.59, "share_of_its_oxygens_on_Hf": 0.29}}, "Si_O_Si_bridges": 39, "oxygens_on_one_Si": 18, "O_O_bonds": 0}, "structure_from_the_learned_potentials": {"cell_angstrom": [10.5, 10.5, 30.0], "elements": "O O Si O O O O Si Si O O Si O O O Si O O Si Si Si O O Si O O O Si O O Si Si O O O O O Si Si O O O Si Si O O Si O O Si O O O O O O O O O Si O Si Si O O O O Si Si O O Si O Hf O Hf O Hf Hf O O Hf Hf O O O O Hf O O O O O O O Hf O Hf O Hf O Hf O O Hf O O Hf O O O Hf O Hf O O O O O Hf O O O Hf O O O O Hf Hf O Hf Hf Hf O O O Hf O O O O O Hf Tb O Tb O O O O Tb O O O O O O O O O Nb O Nb Tb O Nb Nb", "tags": "011101000101001110010010000011001100010010101110111010100001101011110111112211121121222211222112111112122111222222221111121112121221121222211222111111111111111111111111", "positions_angstrom": [[2.293, 9.936, 7.402], [7.499, 0.854, 10.482], [3.707, 7.128, 11.028], [2.776, 5.865, 10.62], [10.026, 10.475, 7.608], [7.443, 0.338, 14.03], [7.614, 9.796, 6.299], [3.198, 8.731, 6.808], [0.568, 2.601, 8.876], [1.638, 1.294, 16.149], [9.346, 1.275, 5.511], [8.831, 1.156, 14.015], [1.461, 1.271, 8.883], [9.196, 4.045, 5.642], [3.91, 6.954, 12.616], [6.521, 6.689, 9.886], [10.114, 0.319, 14.684], [6.15, 9.936, 8.455], [1.002, 10.329, 8.302], [8.316, 8.59, 11.222], [3.392, 6.002, 7.684], [3.493, 7.612, 7.961], [9.123, 7.39, 11.934], [0.441, 7.893, 6.008], [5.853, 1.203, 6.493], [0.282, 7.858, 7.65], [1.754, 5.787, 7.751], [6.083, 5.442, 6.95], [5.373, 9.171, 14.171], [4.983, 0.365, 10.758], [0.398, 6.431, 8.46], [9.341, 2.633, 6.432], [7.643, 7.886, 9.912], [3.416, 3.253, 10.853], [2.081, 8.043, 5.736], [0.166, 2.857, 7.334], [4.703, 9.292, 6.326], [2.852, 4.381, 9.926], [6.062, 10.117, 6.838], [10.09, 9.16, 5.427], [0.464, 5.767, 12.731], [6.029, 2.026, 8.954], [10.337, 4.808, 17.68], [9.2, 10.286, 6.202], [0.94, 9.469, 9.666], [1.33, 3.886, 9.48], [1.753, 9.33, 11.042], [9.614, 5.577, 7.864], [9.848, 2.043, 9.942], [2.306, 2.432, 15.087], [6.81, 5.555, 11.029], [6.267, 6.156, 8.393], [1.141, 3.259, 14.427], [4.55, 5.86, 6.483], [2.094, 0.113, 11.967], [10.116, 6.56, 5.496], [7.469, 5.895, 6.177], [5.995, 3.833, 6.954], [8.076, 2.392, 7.411], [6.112, 0.578, 9.676], [3.08, 8.543, 10.652], [9.087, 5.544, 6.288], [9.023, 1.016, 10.92], [3.85, 4.76, 8.654], [0.995, 8.301, 12.092], [7.839, 8.332, 14.718], [5.11, 7.281, 10.311], [0.153, 6.914, 11.688], [6.465, 2.39, 7.436], [7.11, 8.958, 12.232], [0.296, 6.624, 10.058], [6.916, 9.332, 13.785], [6.487, 5.428, 17.427], [7.642, 1.919, 20.21], [4.609, 0.509, 22.564], [8.101, 1.77, 24.143], [9.852, 3.41, 16.981], [1.136, 5.519, 20.461], [10.104, 1.34, 16.641], [6.347, 2.922, 24.572], [7.551, 10.468, 19.815], [4.393, 7.438, 14.378], [9.847, 4.356, 23.04], [5.5, 3.445, 12.827], [4.608, 5.758, 22.558], [9.854, 0.48, 24.517], [1.098, 0.514, 22.559], [4.603, 7.018, 24.14], [4.145, 3.647, 18.466], [7.505, 7.534, 19.666], [9.857, 8.171, 24.57], [8.104, 8.486, 22.756], [4.606, 8.485, 22.751], [5.668, 5.756, 19.981], [6.856, 3.955, 20.861], [4.602, 1.77, 24.143], [4.939, 9.026, 19.708], [5.446, 7.37, 18.816], [2.646, 8.426, 15.03], [4.739, 3.959, 20.316], [0.766, 1.47, 18.481], [1.099, 1.771, 24.141], [2.544, 9.883, 20.845], [1.098, 3.238, 22.75], [1.1, 7.021, 24.136], [1.104, 4.571, 18.674], [3.586, 5.891, 15.47], [4.583, 4.751, 16.763], [6.358, 0.48, 24.514], [4.601, 3.232, 22.748], [2.851, 5.729, 24.502], [9.854, 9.608, 23.043], [8.097, 5.764, 22.559], [2.85, 4.351, 23.037], [8.099, 3.237, 22.752], [1.093, 5.762, 22.556], [5.925, 7.854, 16.833], [2.474, 7.068, 20.395], [5.513, 1.935, 20.336], [8.78, 9.128, 19.063], [10.32, 9.805, 20.424], [2.851, 8.168, 24.568], [2.696, 1.911, 20.13], [4.261, 0.364, 20.043], [9.586, 2.096, 20.662], [6.352, 5.729, 24.516], [9.78, 4.814, 20.967], [6.351, 8.17, 24.573], [2.663, 2.142, 18.021], [6.357, 9.604, 23.045], [8.109, 0.513, 22.561], [0.775, 1.196, 20.499], [7.991, 5.64, 20.263], [6.35, 4.355, 23.042], [9.193, 1.567, 12.478], [9.849, 2.922, 24.57], [2.851, 0.479, 24.51], [8.103, 7.018, 24.144], [2.85, 2.92, 24.568], [6.081, 3.43, 16.019], [1.652, 8.705, 18.16], [1.104, 8.488, 22.746], [9.848, 5.73, 24.512], [2.854, 9.604, 23.043], [2.148, 7.085, 16.706], [8.665, 7.84, 17.344], [4.065, 1.737, 12.054], [8.73, 2.289, 15.203], [6.087, 6.177, 14.283], [7.588, 2.693, 18.359], [8.923, 5.168, 18.467], [10.089, 4.691, 14.335], [9.216, 10.429, 17.606], [2.861, 4.456, 20.955], [3.864, 0.668, 18.141], [8.209, 4.348, 13.223], [0.399, 5.77, 16.487], [3.083, 1.45, 14.076], [10.425, 7.258, 19.921], [3.178, 3.233, 16.217], [9.326, 9.876, 11.038], [7.529, 7.134, 16.141], [8.374, 5.375, 15.74], [1.435, 8.498, 19.935], [1.688, 10.147, 14.066], [3.882, 6.376, 17.952], [7.619, 3.883, 16.866], [6.558, 4.903, 12.835]]}, "structure_after_r2SCAN": {"cell_angstrom": [10.5, 10.5, 30.0], "elements": "O O Si O O O O Si Si O O Si O O O Si O O Si Si Si O O Si O O O Si O O Si Si O O O O O Si Si O O O Si Si O O Si O O Si O O O O O O O O O Si O Si Si O O O O Si Si O O Si O Hf O Hf O Hf Hf O O Hf Hf O O O O Hf O O O O O O O Hf O Hf O Hf O Hf O O Hf O O Hf O O O Hf O Hf O O O O O Hf O O O Hf O O O O Hf Hf O Hf Hf Hf O O O Hf O O O O O Hf Tb O Tb O O O O Tb O O O O O O O O O Nb O Nb Tb O Nb Nb", "tags": "011101000101001110010010000011001100010010101110111010100001101011110111112211121121222211222112111112122111222222221111121112121221121222211222111111111111111111111111", "positions_angstrom": [[2.293, 9.936, 7.402], [7.507, 0.843, 10.478], [3.788, 7.101, 11.033], [2.808, 5.885, 10.599], [10.026, 10.475, 7.608], [7.544, 0.101, 14.008], [7.614, 9.796, 6.299], [3.198, 8.731, 6.808], [0.568, 2.601, 8.876], [1.718, 1.022, 16.02], [9.346, 1.275, 5.511], [8.902, 0.946, 13.958], [1.461, 1.271, 8.883], [9.196, 4.045, 5.642], [3.938, 6.915, 12.622], [6.614, 6.627, 9.871], [10.197, 0.122, 14.6], [6.15, 9.936, 8.455], [1.002, 10.329, 8.302], [8.401, 8.526, 11.148], [3.392, 6.002, 7.684], [3.493, 7.612, 7.961], [9.234, 7.391, 11.944], [0.441, 7.893, 6.008], [5.853, 1.203, 6.493], [0.282, 7.858, 7.65], [1.754, 5.787, 7.751], [6.083, 5.442, 6.95], [5.473, 8.968, 14.118], [4.995, 0.306, 10.723], [0.398, 6.431, 8.46], [9.341, 2.633, 6.432], [7.766, 7.789, 9.846], [3.43, 3.29, 10.884], [2.081, 8.043, 5.736], [0.166, 2.857, 7.334], [4.703, 9.292, 6.326], [2.858, 4.387, 9.926], [6.062, 10.117, 6.838], [10.09, 9.16, 5.427], [0.608, 5.744, 12.688], [6.029, 2.026, 8.954], [10.459, 4.536, 17.461], [9.2, 10.286, 6.202], [0.995, 9.438, 9.646], [1.338, 3.878, 9.491], [1.857, 9.306, 10.982], [9.614, 5.577, 7.864], [9.85, 2.038, 9.936], [2.408, 2.142, 14.958], [6.97, 5.431, 10.925], [6.267, 6.156, 8.393], [1.296, 2.948, 14.194], [4.55, 5.86, 6.483], [2.166, 0.078, 11.917], [10.116, 6.56, 5.496], [7.469, 5.895, 6.177], [5.995, 3.833, 6.954], [8.076, 2.392, 7.411], [6.128, 0.571, 9.661], [3.184, 8.516, 10.611], [9.087, 5.544, 6.288], [9.041, 0.972, 10.878], [3.85, 4.76, 8.654], [1.111, 8.284, 12.072], [7.922, 8.047, 14.558], [5.241, 7.212, 10.414], [0.25, 6.901, 11.671], [6.465, 2.39, 7.436], [7.158, 8.852, 12.124], [0.332, 6.618, 10.052], [6.999, 9.118, 13.7], [6.615, 5.076, 17.239], [7.784, 1.522, 19.978], [4.724, 0.184, 22.364], [8.216, 1.445, 23.943], [10.101, 3.11, 16.791], [1.267, 5.243, 20.258], [10.202, 1.035, 16.569], [6.462, 2.596, 24.372], [7.705, 10.068, 19.645], [4.529, 7.235, 14.389], [9.962, 4.031, 22.841], [5.68, 3.247, 12.696], [4.723, 5.433, 22.359], [9.969, 0.155, 24.318], [1.212, 0.189, 22.36], [4.718, 6.693, 23.94], [4.292, 3.291, 18.294], [7.61, 7.144, 19.518], [9.971, 7.846, 24.37], [8.219, 8.161, 22.557], [4.72, 8.16, 22.552], [5.766, 5.371, 19.787], [6.985, 3.572, 20.648], [4.716, 1.445, 23.943], [5.062, 8.65, 19.478], [5.582, 6.982, 18.601], [2.779, 8.161, 15.02], [4.851, 3.582, 20.137], [0.897, 1.182, 18.352], [1.213, 1.446, 23.942], [2.698, 9.584, 20.672], [1.212, 2.913, 22.551], [1.215, 6.696, 23.937], [1.265, 4.417, 18.428], [3.716, 5.584, 15.342], [4.709, 4.424, 16.603], [6.472, 0.155, 24.315], [4.715, 2.907, 22.548], [2.965, 5.404, 24.303], [9.968, 9.283, 22.844], [8.211, 5.439, 22.36], [2.964, 4.026, 22.838], [8.213, 2.912, 22.553], [1.207, 5.436, 22.357], [5.909, 7.426, 16.534], [2.576, 6.79, 20.27], [5.673, 1.556, 20.114], [8.938, 8.702, 18.905], [10.466, 9.494, 20.293], [2.966, 7.843, 24.369], [2.869, 1.588, 19.961], [4.41, -0.003, 19.816], [9.71, 1.773, 20.512], [6.466, 5.404, 24.316], [9.92, 4.52, 20.766], [6.466, 7.845, 24.374], [2.802, 1.816, 17.856], [6.471, 9.279, 22.846], [8.224, 0.188, 22.362], [0.908, 0.901, 20.339], [8.091, 5.248, 20.048], [6.464, 4.03, 22.843], [9.238, 1.448, 12.457], [9.963, 2.597, 24.37], [2.966, 0.154, 24.311], [8.217, 6.693, 23.944], [2.965, 2.595, 24.368], [6.165, 3.061, 15.857], [1.845, 8.459, 18.004], [1.218, 8.163, 22.546], [9.962, 5.405, 24.313], [2.969, 9.279, 22.844], [2.251, 6.739, 16.605], [8.634, 7.485, 17.178], [4.084, 1.68, 12.008], [8.74, 2.043, 15.179], [6.238, 5.918, 14.149], [7.843, 2.264, 18.116], [9.044, 4.816, 18.264], [10.279, 4.463, 14.147], [9.446, 10.019, 17.498], [2.955, 4.137, 20.756], [3.992, 0.336, 17.936], [8.395, 4.127, 13.037], [0.448, 5.518, 16.253], [3.27, 1.141, 14.056], [10.537, 7.0, 19.654], [3.241, 2.969, 16.091], [9.356, 9.837, 10.932], [7.579, 6.758, 15.897], [8.472, 5.012, 15.547], [1.569, 8.228, 19.758], [1.807, 9.87, 13.984], [3.983, 6.008, 17.843], [7.751, 3.49, 16.624], [6.738, 4.696, 12.682]]}, "notes_on_the_results": {"known_limit": "Where our DFT code holds a lanthanide's 4f shell in the core, it uses pslibrary's PAW files with an added f projector. That projector was set by agreement with VASP, so a repeat in VASP isn't wholly independent. "}, "run_times": ["melt and quench of 2 cells with the learned potential PET-MAD, 64 runs (168 atoms): 2,110 to 5,756 s each on 4 vCPUs (AMD EPYC, Intel Xeon).", "r²SCAN relaxation in our DFT code, 128 runs (168 atoms): 141 to 1,227 s each on 16 vCPUs (AMD EPYC, Intel Xeon).", "HSE06 single point in our DFT code, 4 runs (168 atoms): 643 to 1,823 s each on 16 vCPUs (AMD EPYC, Intel Xeon)."]}